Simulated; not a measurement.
{"material": "amorphous Nb₆₆Si₂₁Hf₁₃ oxide", "family": "optical oxide films and glasses", "design": {"base": "Nb", "second": "Hf", "second_percent": 13, "third": "Si", "third_percent": 21, "fourth": null, "fourth_percent": 0}, "nominal_atomic_percent": {"Hf": 3.9, "Nb": 19.82, "O": 69.97, "Si": 6.31}, "method": "One cell of this glass, which learned potentials quenched from the melt and DFT then relaxed. One cell's values scatter about the glass's. Springs kept the hot anions from pairing. So fast a quench leaves more disorder than a real glass has, and the composition may really crystallise or unmix. VASP then calculated the cells in r²SCAN+rVV10 at one k-point, without spin. A cell counts as relaxed if no force is over 0.15 eV/Å. A learned potential proposes how the ions follow a strain or a field, and directions in which it slides are pinned. That can leave one cell's modulus a fifth too high. The moduli are Voigt's averages, an upper bound. Neighbours are counted within 1.32 times the cation's usual distance to its three nearest anions, and their means are over the cations. The mean bond length averages each kind of bond's median. The formation energy is from the elements' crystals and molecules, whose runs had their own cutoff and k-meshes, with no correction. The electrons' responses are plain r²SCAN's. The spectrum is of independent electrons on a finer mesh, with the empty bands raised by HSE06's shift. Tauc's line is fitted where α is 30,000 to 200,000 per cm, and no gap is given where it ends well below the cells' lowest transitions. The index is at 633 nm, from ε∞ in a finite field, with that spectrum's dispersion.", "check_against_measurements": {"summary": "Against measurements on dense films and bulk glasses of oxides and oxynitrides, this method's mean error, and its root-mean-square error in a change, were: density 1% low and 5% (45 cases); Young's modulus 18% low and 21% (29 cases); index 1% high and 3% (34 cases); dielectric constant κ 3% low and 37% (76 cases); Tauc gap 13% low and 23% (31 cases, and 1 with no value). Over amorphous materials of all sorts, they were 1% high and 2% for 50 bond lengths, and 1% high and 13% for 53 coordination numbers. No formation energy or thermal conductivity was compared.", "properties": {"density": {"bar": "met", "least_change_taken_as_resolved": "12%"}, "Young's modulus": {"bar": "missed, with an error in a change of 21% (23% among films), against a bar of 11% and 64% for predicting no change", "least_change_taken_as_resolved": "26%"}, "refractive index": {"bar": "missed, with an error in a change of 4.1% among films, against a bar of 3.5% and 19% for predicting no change", "least_change_taken_as_resolved": "7%"}, "dielectric constant κ": {"bar": "missed, with an error in a change of 37% (45% among films), against a bar of 15% and 90% for predicting no change", "least_change_taken_as_resolved": "57%"}, "Tauc gap": {"bar": "missed, with an error in a change of 23%, against a bar of 9% and 39% for predicting no change", "least_change_taken_as_resolved": "26%"}, "mean bond length": {"bar": "missed, with an error in a change of 2.7% among films, against a bar of 2% and 22% for predicting no change", "least_change_taken_as_resolved": "4%"}, "mean coordination number": {"bar": "missed, with an error in a change of 13% (15% among films), against a bar of 10% and 69% for predicting no change", "least_change_taken_as_resolved": "17%"}}}, "atoms_in_the_cell": {"Hf": 4, "Nb": 20, "O": 70, "Si": 6}, "density_g_per_cm3": 4.253, "youngs_modulus_gpa": 51.507, "mean_coordination": 5.2, "mean_bond_length_angstrom": 1.924, "formation_energy_ev_per_atom": -2.921, "bulk_modulus_gpa": 36.888, "shear_modulus_gpa": 20.322, "failures": [], "structure_from_the_learned_potential": {"cubic_cell_side_angstrom": 11.541, "positions_angstrom": {"Hf": [[7.566, 0.044, 8.82], [8.485, 5.052, 10.179], [8.524, 9.878, 0.128], [5.476, 3.148, 8.275]], "Nb": [[4.079, 6.373, 7.429], [6.705, 1.899, 11.351], [6.2, 7.471, 10.315], [2.517, 4.347, 9.533], [1.287, 7.322, 2.346], [4.353, 9.588, 7.938], [9.743, 4.765, 5.008], [4.319, 8.248, 1.866], [2.885, 1.193, 7.674], [8.178, 7.547, 3.161], [10.521, 6.697, 0.655], [11.13, 3.314, 10.211], [0.46, 1.363, 3.393], [1.468, 5.898, 5.436], [9.484, 8.232, 9.033], [5.944, 2.018, 5.176], [0.521, 6.686, 8.93], [4.892, 4.964, 0.356], [5.032, 5.531, 4.095], [7.499, 9.322, 6.199]], "O": [[5.123, 9.962, 1.519], [1.7, 2.449, 3.837], [5.29, 3.694, 4.465], [4.292, 0.105, 11.178], [5.195, 3.185, 11.438], [0.056, 8.306, 1.414], [2.431, 6.329, 8.986], [7.896, 3.252, 11.246], [5.776, 10.601, 8.561], [0.589, 6.621, 6.868], [7.652, 0.225, 10.958], [8.761, 6.154, 0.342], [3.401, 10.938, 7.088], [9.674, 3.667, 8.962], [9.894, 11.115, 0.894], [5.08, 7.666, 8.838], [8.083, 8.978, 4.448], [9.726, 8.353, 11.054], [10.234, 1.666, 4.135], [3.37, 9.686, 9.634], [5.28, 6.052, 6.016], [3.411, 0.238, 2.1], [0.12, 4.702, 4.91], [2.926, 6.926, 1.53], [7.803, 10.998, 6.799], [1.936, 10.696, 0.233], [6.904, 6.229, 3.461], [10.066, 6.294, 9.089], [6.941, 2.596, 6.858], [5.953, 1.043, 1.417], [9.178, 3.775, 6.48], [3.415, 2.788, 8.876], [4.566, 4.939, 8.74], [1.148, 7.36, 4.253], [2.603, 9.214, 2.321], [3.151, 4.985, 11.194], [8.632, 8.328, 7.309], [3.336, 8.034, 7.051], [3.2, 5.682, 4.233], [2.287, 0.463, 9.394], [4.883, 7.658, 3.43], [1.464, 1.631, 6.822], [7.827, 6.997, 9.462], [5.232, 0.525, 4.725], [0.383, 5.808, 1.774], [9.074, 3.893, 3.476], [8.787, 10.041, 9.446], [1.431, 3.086, 10.58], [4.959, 4.95, 2.157], [10.505, 4.619, 11.281], [5.12, 7.178, 0.419], [4.515, 2.097, 6.8], [7.57, 1.861, 4.135], [9.09, 6.393, 5.059], [6.428, 5.478, 10.82], [6.74, 9.092, 10.859], [0.412, 6.784, 10.792], [7.903, 8.731, 1.733], [7.354, 4.118, 8.61], [10.346, 1.724, 10.917], [1.023, 11.137, 2.894], [8.692, 1.551, 8.269], [0.66, 4.604, 8.873], [11.296, 8.466, 8.648], [2.784, 5.184, 6.69], [9.782, 6.896, 2.568], [11.48, 1.758, 1.626], [6.18, 1.676, 9.468], [5.737, 8.978, 6.489], [8.909, 1.809, 1.794]], "Si": [[2.932, 11.012, 10.492], [8.908, 2.256, 3.367], [4.75, 11.528, 1.212], [8.429, 3.083, 7.799], [2.187, 10.725, 1.86], [10.137, 1.154, 0.886]]}}, "structure_relaxed_by_dft": {"cubic_cell_side_angstrom": 11.466, "positions_angstrom": {"Hf": [[7.498, 0.056, 8.752], [8.431, 5.026, 10.115], [8.499, 9.826, 0.123], [5.445, 3.119, 8.213]], "Nb": [[4.068, 6.316, 7.387], [6.664, 1.898, 11.301], [6.152, 7.442, 10.245], [2.511, 4.327, 9.453], [1.291, 7.28, 2.361], [4.28, 9.516, 7.843], [9.661, 4.754, 4.938], [4.315, 8.197, 1.912], [2.822, 1.177, 7.605], [8.147, 7.473, 3.133], [10.482, 6.659, 0.643], [11.064, 3.295, 10.129], [0.493, 1.401, 3.395], [1.484, 5.805, 5.393], [9.418, 8.194, 8.942], [5.89, 1.902, 5.147], [0.529, 6.678, 8.847], [4.838, 4.951, 0.358], [5.048, 5.444, 4.093], [7.423, 9.307, 6.107]], "O": [[5.107, 9.916, 1.552], [1.768, 2.464, 3.809], [5.288, 3.61, 4.429], [4.257, 0.097, 11.115], [5.147, 3.183, 11.317], [0.06, 8.268, 1.42], [2.435, 6.321, 8.939], [7.847, 3.26, 11.191], [5.691, 10.557, 8.462], [0.59, 6.53, 6.829], [7.599, 0.228, 10.909], [8.704, 6.144, 0.353], [3.299, 10.851, 7.001], [9.61, 3.663, 8.887], [9.881, 11.032, 0.907], [5.034, 7.63, 8.757], [8.037, 8.938, 4.374], [9.687, 8.31, 10.954], [10.195, 1.746, 4.128], [3.316, 9.607, 9.557], [5.304, 5.931, 6.014], [3.355, 0.253, 2.107], [0.114, 4.654, 4.828], [2.941, 6.87, 1.558], [7.684, 10.994, 6.709], [1.902, 10.612, 0.243], [6.864, 6.151, 3.449], [10.016, 6.273, 9.027], [6.9, 2.562, 6.807], [5.888, 1.082, 1.442], [9.124, 3.756, 6.408], [3.402, 2.759, 8.794], [4.552, 4.916, 8.734], [1.15, 7.303, 4.264], [2.591, 9.155, 2.35], [3.095, 4.978, 11.124], [8.559, 8.33, 7.231], [3.292, 7.944, 6.936], [3.195, 5.595, 4.252], [2.241, 0.459, 9.329], [4.859, 7.589, 3.481], [1.399, 1.675, 6.775], [7.774, 6.961, 9.377], [5.205, 0.399, 4.665], [0.426, 5.758, 1.774], [8.912, 3.896, 3.433], [8.732, 10.001, 9.382], [1.436, 3.055, 10.509], [4.926, 4.887, 2.155], [10.441, 4.598, 11.211], [5.108, 7.147, 0.438], [4.497, 2.007, 6.745], [7.523, 1.767, 4.124], [9.012, 6.389, 5.04], [6.394, 5.464, 10.758], [6.693, 9.066, 10.774], [0.441, 6.753, 10.725], [7.88, 8.647, 1.695], [7.298, 4.102, 8.54], [10.259, 1.717, 10.844], [0.964, 11.065, 2.894], [8.663, 1.536, 8.214], [0.663, 4.583, 8.814], [11.237, 8.448, 8.553], [2.773, 5.075, 6.713], [9.765, 6.809, 2.587], [11.434, 1.79, 1.624], [6.151, 1.66, 9.408], [5.667, 8.926, 6.403], [8.848, 1.785, 1.787]], "Si": [[2.893, 10.931, 10.428], [8.837, 2.249, 3.359], [4.702, 0.005, 1.234], [8.379, 3.066, 7.726], [2.138, 10.652, 1.873], [10.097, 1.156, 0.893]]}}, "run_times": ["melt and quench on the learned potential PET-MAD-S 1.6 (with VASP's single points, to correct its pressure), 6 runs (100 to 103 atoms): 6,736 to 10,762 s each on 4 vCPUs (AMD EPYC).", "r²SCAN+rVV10 relaxation in VASP, 6 runs (100 to 103 atoms): 312 to 1,017 s each on 16 vCPUs (AMD EPYC, Intel Xeon).", "r²SCAN response to a field in VASP, 4 runs (100 to 103 atoms): 2,082 to 4,072 s each on 16 vCPUs (AMD EPYC, Intel Xeon).", "r²SCAN+rVV10 force constants in VASP, 4 runs (100 to 103 atoms): 574 to 943 s each on 16 vCPUs (AMD EPYC).", "r²SCAN+rVV10 elastic constants in VASP, 6 runs (100 to 103 atoms): 950 to 1,982 s each on 16 vCPUs (AMD EPYC).", "HSE06 levels in VASP, 4 runs (100 to 103 atoms): 227 to 317 s each on 16 vCPUs (AMD EPYC, Intel Xeon).", "r²SCAN optical spectrum in VASP, 4 runs (100 to 103 atoms): 874 to 988 s each on 16 vCPUs (AMD EPYC, Intel Xeon).", "r²SCAN response to a field in VASP (again, by damped steps, as the Born charges had missed their sum rule), 3 runs (100 to 103 atoms): 3,549 to 6,747 s each on 16 vCPUs (AMD EPYC, Intel Xeon)."]}